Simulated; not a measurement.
{"formula": "Ca2Zn4Ga3Si", "space_group": "P-4m2", "property": "plasma frequency and Fermi velocity", "method": {"name": "r²SCAN", "program": "The DFT code and BoltzTraP2 26.3.1", "known_error": "In our tests on 28 metals, its plasma frequencies missed the measured ones by 13% in the median and were mostly too high, most of all in the magnets Fe and FeSn, at 1.7 and 2.6 times the measured."}, "notes": ["BoltzTraP2 interpolated the bands from 702 irreducible k-points. The sums over the Fermi surface are at 300 K, without spin–orbit coupling. The plasma frequency is Drude's, unscreened. All electrons are taken to have one mean free path λ, which isn't calculated. Correlations that make electrons heavier are left out."], "structure": {"cell": {"a": 4.126, "c": 10.883}, "sites": [["Ca", "2g", 0, 0.5, 0.25], ["Zn", "1a", 0, 0, 0], ["Zn", "1b", 0.5, 0.5, 0], ["Zn", "2g", 0, 0.5, 0.6373], ["Ga", "1c", 0.5, 0.5, 0.5], ["Ga", "2g", 0, 0.5, 0.8626], ["Si", "1d", 0, 0, 0.5]], "relaxed_in": "r²SCAN", "starting_structure": "a calculated one from the Alexandria database"}, "values": {"plasma_frequency_eV": 5.44, "rms_fermi_velocity_1e5_m_per_s": 8.0, "resistivity_times_mean_free_path_1e-16_ohm_m2": 14.0, "lowest_plasma_frequency_eV": 4.14, "highest_plasma_frequency_eV": 5.98, "resistivity_times_mean_free_path_along_best_axis_1e-16_ohm_m2": 12.0, "resistivity_times_mean_free_path_along_worst_axis_1e-16_ohm_m2": 21.4}, "ground_state": {"method": "r²SCAN", "program": "dft", "energy_above_hull_meV_per_atom": 47, "magnetic_order": "none"}, "notes_on_the_results": {"notes": ["The plasma frequency is 5.98 eV in the ab plane and 4.14 along c, with a root mean square of 5.44. On their own k-mesh, these sums have 0.33 states per eV and atom at the Fermi level.", "The resistivity times λ is 12.0 × 10⁻¹⁶ Ω m² in the ab plane and 21.4 along c, with a harmonic mean of 14.0."]}, "run_times": {"this_property": ["r²SCAN single point with band energies (10 atoms, 256 k-points, bands at 50 k-points): 19 s on 4 vCPUs (AMD EPYC).", "r²SCAN single point with band energies, 6 runs (10 atoms, 256 k-points): from 11 s (bands at 126 k-points) to 28 s (bands at 320 k-points) on 16 vCPUs (AMD EPYC), summing to 2.1 min.", "BoltzTraP2, band interpolation and Boltzmann transport, 4 runs (10 atoms, 5 bands): from 6 s (50 irreducible k-points) to 12 s (702 irreducible k-points) on 4 vCPUs (AMD EPYC), summing to 33 s.", "Together these used 38 vCPU-minutes."]}}